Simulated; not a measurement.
{"material": "amorphous SiO₂/largely crystalline HfO₂ with an oxide layer of 75% Sn and 25% Mg", "family": "dipole layers between amorphous silica and largely crystalline hafnia", "design": {"dopant": "Sn", "codopant": "Mg", "share": 25}, "added_cations_1e14_per_cm2": {"Mg": 1.81, "Sn": 5.44}, "method": "Learned potentials made this structure. NEP89 quenched the two films, and PET-MAD relaxed them, and then, with every mass set to 25 u, melted the middle of the stack at 5000 K, held it at 3200 K for 4.5 ps, cooled it to 1400 K in 9 ps and then to 100 K, and relaxed it. r²SCAN at 500 eV (PAW, Γ point, dipole correction) then relaxed it for up to 12 steps, towards 0.12 eV/Å. Atoms tagged 0 stayed where the potentials put them, and those tagged 2 moved as one body. The undoped stacks' and crystalline oxides' values were calculated beforehand in the DFT code, with the same PAW files. A threshold shift is the vacuum step of a blank, which is the same stack with a layer of HfO₂, less this stack's.", "check_against_measurements": "This method missed its check: for six elements, differences between mean shifts were 0.32 V off, where 0.25 was allowed and predicting no change gives 0.44. That supports a large change's direction, and not its size. The other quantities are unchecked. No measured shift was compared for Sn.", "limits": "There is no silicon channel, gate metal or fixed charge, and the layer was put at the interface by hand. The potentials have no explicit long-range electrostatics. PET-MAD's energies favour large dipoles more than r²SCAN's do, so it probably exaggerates differences between layers. The slab's free faces can set its gap. The melt's height is fixed by an assumed volume for each oxide, which the added thickness mostly repeats.", "note": "This is one small glass. Its step scatters from glass to glass by 0.6 to 1.2 V, depending on the layer, so only the mean of many is a prediction. A state's shares are as the DFT code divides it among the atoms, and another division would give other shares.", "zero_of_the_shifts": "The blank only adds HfO₂ to HfO₂, which should shift nothing, yet its vacuum step lies 0.26 ± 0.05 V from that of the stack with no layer, for an unknown cause. So the zero of these shifts is unsure by about that much, and those from the blank were mostly more negative than the measured ones. This layer's mean shift is negative from the blank and positive from the stack with no layer, so the calculation doesn't show which way it moves a threshold.", "threshold_shift_of_all_cells_V": {"mean": -0.098, "standard_error": 0.077, "cells": 116, "mean_from_the_stack_with_no_layer": 0.179}, "r2SCAN": {"vacuum_step_hafnia_less_silica_eV": -1.398, "slab_gap_eV": 2.71, "highest_filled_state_shares": {"O": 0.95, "Si": 0.0, "Hf": 0.05, "Sn": 0.0, "Mg": 0.0}, "lowest_empty_state_shares": {"O": 0.57, "Si": 0.04, "Hf": 0.04, "Sn": 0.34, "Mg": 0.0}, "threshold_shift_V": -0.21, "largest_force_left_eV_per_angstrom": 0.18, "dopants": {"Mg": {"effective_coordination_number": 4.65, "oxygen_bond_angstrom": 2.042, "share_of_its_oxygens_on_Si": 0.1, "share_of_its_oxygens_on_Hf": 0.9}, "Sn": {"effective_coordination_number": 5.07, "oxygen_bond_angstrom": 2.034, "share_of_its_oxygens_on_Si": 0.36, "share_of_its_oxygens_on_Hf": 0.72}}, "Si_O_Si_bridges": 40, "oxygens_on_one_Si": 15, "O_O_bonds": 0}, "structure_from_the_learned_potentials": {"cell_angstrom": [10.5, 10.5, 29.0], "elements": "O O O Si O Si O Si O O O Si Si O Si O Si O O Si O O O Si Si O O O Si Si O Si O Si O Si O Si O Si O O Si O Si O O O O Si O O O O O O O O O O Si O Si O Si O O O O O Si O Hf Hf O Hf O O O O O O Hf O Hf Hf O Hf O Hf O O O O O Hf Hf Hf O O Hf O Hf O O O O Hf Hf O O O Hf O O O Hf O O Hf O O O Hf O O O O O O Hf O Hf O O O Hf O O Hf O O Hf O O O Sn O O O Sn Sn O O Mg O O O Sn Sn O O Sn Mg O O", "tags": "1110100110100011111010010000001110010101011001001011010100111100100011102221121221221211112211121112121211212121221211222122212121112122121212211111111111111111111111", "positions_angstrom": [[2.469, 5.807, 10.087], [2.182, 1.14, 12.008], [4.65, 0.441, 9.994], [3.048, 6.274, 8.601], [5.801, 6.229, 10.451], [3.704, 4.766, 6.136], [3.866, 1.414, 7.646], [2.528, 10.119, 11.673], [9.324, 0.297, 12.166], [5.513, 8.206, 5.521], [5.141, 4.807, 12.756], [8.765, 9.824, 6.454], [5.03, 0.634, 8.463], [2.208, 0.648, 5.697], [10.078, 9.464, 11.631], [4.114, 9.643, 12.053], [5.648, 7.366, 9.229], [6.695, 0.317, 11.679], [8.459, 1.499, 9.991], [8.962, 6.721, 6.645], [2.002, 6.5, 12.658], [8.94, 5.704, 7.925], [10.147, 10.12, 5.609], [1.65, 5.419, 11.471], [7.987, 1.631, 8.44], [7.657, 6.452, 5.674], [0.04, 3.918, 9.082], [5.44, 9.821, 7.572], [5.764, 9.775, 5.964], [8.961, 4.293, 8.721], [2.321, 9.857, 10.087], [5.44, 9.977, 11.02], [1.35, 2.899, 6.922], [3.611, 1.467, 6.046], [2.461, 5.691, 5.533], [4.703, 3.722, 13.99], [8.666, 0.412, 7.644], [8.121, 1.204, 11.549], [1.766, 6.825, 7.78], [1.024, 10.308, 9.222], [6.324, 6.992, 7.718], [8.099, 4.383, 10.054], [2.169, 2.581, 12.813], [6.371, 1.542, 8.513], [6.106, 6.777, 6.113], [8.219, 2.633, 12.348], [8.414, 3.063, 7.791], [5.112, 5.533, 5.71], [0.817, 4.18, 16.171], [1.471, 6.856, 6.171], [6.017, 8.723, 10.128], [10.294, 9.639, 10.035], [4.819, 0.511, 5.369], [0.976, 2.562, 13.892], [8.879, 8.308, 7.05], [3.682, 2.633, 13.35], [3.632, 4.993, 7.756], [3.628, 3.132, 5.723], [0.019, 5.411, 11.263], [0.884, 1.439, 9.253], [6.644, 6.058, 16.428], [5.934, 7.408, 12.925], [1.202, 9.896, 6.116], [1.726, 8.403, 5.636], [5.995, 5.987, 12.068], [1.096, 9.805, 7.72], [4.09, 7.516, 8.799], [7.354, 10.024, 5.637], [7.6, 5.717, 12.472], [2.0, 3.854, 11.805], [0.838, 2.748, 8.333], [10.402, 6.494, 5.903], [4.22, 9.336, 23.197], [9.477, 9.331, 23.209], [5.367, 0.583, 23.631], [3.154, 6.064, 19.536], [9.888, 6.2, 13.774], [0.441, 2.331, 21.812], [9.664, 5.695, 17.746], [5.692, 5.835, 21.812], [5.363, 4.086, 23.626], [3.89, 0.068, 18.149], [4.216, 5.833, 23.196], [8.223, 2.331, 21.626], [3.012, 9.241, 19.474], [1.558, 0.583, 22.094], [8.776, 1.097, 15.485], [5.892, 3.94, 18.332], [9.613, 7.551, 19.564], [0.479, 7.504, 18.037], [0.444, 9.333, 21.814], [8.218, 5.835, 21.625], [9.691, 8.734, 14.508], [1.694, 7.62, 19.921], [4.859, 2.357, 19.018], [1.553, 7.582, 22.09], [5.029, 8.382, 14.595], [2.941, 2.196, 19.41], [4.24, 7.682, 19.433], [2.927, 0.588, 23.569], [0.21, 2.206, 15.743], [0.12, 7.578, 23.624], [0.489, 4.069, 18.387], [5.363, 7.584, 23.627], [1.156, 9.274, 12.338], [2.124, 2.828, 17.735], [8.181, 0.584, 23.587], [8.318, 5.978, 19.534], [4.218, 2.333, 23.199], [7.015, 0.591, 19.94], [2.966, 5.83, 21.607], [9.499, 4.029, 19.749], [1.554, 4.081, 22.092], [2.972, 9.344, 21.609], [1.91, 4.0, 19.986], [5.698, 9.336, 21.817], [8.588, 2.093, 19.429], [9.877, 2.479, 17.714], [2.923, 4.084, 23.565], [9.475, 2.329, 23.209], [0.438, 5.83, 21.809], [7.17, 7.639, 20.048], [8.178, 7.584, 23.582], [6.808, 4.084, 22.108], [0.12, 4.08, 23.626], [7.092, 8.939, 14.644], [2.97, 2.331, 21.608], [6.892, 6.02, 18.032], [2.924, 7.585, 23.559], [9.585, 8.91, 17.484], [8.334, 9.326, 19.372], [6.955, 4.175, 19.954], [9.472, 5.829, 23.208], [1.996, 0.539, 19.989], [8.177, 4.082, 23.582], [8.227, 9.341, 21.626], [8.235, 7.534, 13.563], [0.124, 0.58, 23.629], [7.231, 9.826, 17.624], [6.812, 0.584, 22.111], [6.436, 4.432, 16.314], [5.697, 2.333, 21.818], [6.808, 7.584, 22.109], [1.768, 5.804, 18.072], [4.175, 4.899, 18.261], [3.966, 4.466, 15.174], [8.952, 4.407, 11.818], [5.43, 7.0, 15.923], [9.156, 8.195, 11.932], [7.082, 2.276, 17.638], [1.054, 7.647, 14.053], [9.824, 5.474, 15.674], [7.959, 6.463, 15.531], [5.995, 2.739, 14.323], [2.821, 4.519, 16.674], [2.824, 8.505, 14.722], [4.729, 10.066, 15.558], [0.695, 6.979, 15.941], [8.471, 9.654, 16.012], [7.417, 2.681, 15.646], [9.542, 0.436, 19.588], [2.017, 8.82, 17.696], [2.902, 10.013, 16.335], [5.847, 0.65, 18.303], [1.383, 0.638, 15.924], [9.041, 3.673, 15.127]]}, "structure_after_r2SCAN": {"cell_angstrom": [10.5, 10.5, 29.0], "elements": "O O O Si O Si O Si O O O Si Si O Si O Si O O Si O O O Si Si O O O Si Si O Si O Si O Si O Si O Si O O Si O Si O O O O Si O O O O O O O O O O Si O Si O Si O O O O O Si O Hf Hf O Hf O O O O O O Hf O Hf Hf O Hf O Hf O O O O O Hf Hf Hf O O Hf O Hf O O O O Hf Hf O O O Hf O O O Hf O O Hf O O O Hf O O O O O O Hf O Hf O O O Hf O O Hf O O Hf O O O Sn O O O Sn Sn O O Mg O O O Sn Sn O O Sn Mg O O", "tags": "1110100110100011111010010000001110010101011001001011010100111100100011102221121221221211112211121112121211212121221211222122212121112122121212211111111111111111111111", "positions_angstrom": [[2.481, 5.82, 10.046], [2.322, 1.058, 11.857], [4.702, 0.422, 10.003], [3.048, 6.274, 8.601], [5.876, 6.144, 10.311], [3.704, 4.766, 6.136], [3.866, 1.414, 7.646], [2.664, 10.045, 11.537], [9.392, 0.294, 12.139], [5.513, 8.206, 5.521], [5.379, 4.664, 12.564], [8.765, 9.824, 6.454], [5.03, 0.634, 8.463], [2.208, 0.648, 5.697], [10.154, 9.521, 11.505], [4.223, 9.52, 11.978], [5.657, 7.332, 9.184], [6.769, 0.205, 11.633], [8.484, 1.472, 9.973], [8.962, 6.721, 6.645], [2.196, 6.396, 12.598], [8.94, 5.704, 7.925], [10.147, 10.12, 5.609], [1.822, 5.296, 11.442], [7.987, 1.631, 8.44], [7.657, 6.452, 5.674], [0.04, 3.918, 9.082], [5.44, 9.821, 7.572], [5.764, 9.775, 5.964], [8.961, 4.293, 8.721], [2.453, 9.802, 9.957], [5.531, 9.911, 10.942], [1.272, 3.022, 6.81], [3.611, 1.467, 6.046], [2.461, 5.691, 5.533], [4.926, 3.576, 13.77], [8.666, 0.412, 7.644], [8.148, 1.138, 11.515], [1.766, 6.825, 7.78], [1.178, 10.419, 9.162], [6.324, 6.992, 7.718], [8.244, 4.338, 10.147], [2.427, 2.527, 12.586], [6.371, 1.542, 8.513], [6.106, 6.777, 6.113], [8.148, 2.524, 12.345], [8.414, 3.063, 7.791], [5.112, 5.533, 5.71], [0.96, 4.348, 15.738], [1.471, 6.856, 6.171], [6.086, 8.683, 10.038], [10.411, 9.881, 9.972], [4.819, 0.511, 5.369], [1.181, 2.656, 13.583], [8.879, 8.308, 7.05], [3.917, 2.448, 13.174], [3.632, 4.993, 7.756], [3.628, 3.132, 5.723], [0.222, 5.049, 11.386], [1.17, 1.547, 9.158], [6.827, 6.207, 15.995], [6.068, 7.378, 12.649], [1.202, 9.896, 6.116], [1.726, 8.403, 5.636], [6.162, 5.901, 11.902], [1.096, 9.805, 7.72], [4.09, 7.516, 8.799], [7.354, 10.024, 5.637], [7.755, 5.721, 12.357], [2.448, 3.794, 11.584], [0.89, 2.846, 8.26], [10.402, 6.494, 5.903], [4.446, 9.456, 22.7], [9.703, 9.451, 22.712], [5.593, 0.702, 23.134], [3.372, 6.182, 19.059], [10.06, 6.448, 13.443], [0.667, 2.45, 21.316], [9.81, 5.839, 17.328], [5.919, 5.954, 21.315], [5.589, 4.205, 23.129], [4.104, 0.202, 17.703], [4.442, 5.952, 22.7], [8.449, 2.451, 21.129], [3.265, 9.353, 19.018], [1.784, 0.702, 21.598], [9.121, 1.26, 15.102], [6.08, 4.05, 17.796], [9.816, 7.687, 19.132], [0.682, 7.674, 17.624], [0.67, 9.452, 21.317], [8.444, 5.954, 21.129], [9.844, 8.879, 14.116], [1.927, 7.755, 19.45], [5.026, 2.481, 18.472], [1.779, 7.701, 21.594], [5.176, 8.501, 14.182], [3.118, 2.305, 18.896], [4.464, 7.783, 18.924], [3.153, 0.707, 23.073], [0.558, 2.277, 15.46], [0.346, 7.697, 23.127], [0.639, 4.239, 17.973], [5.589, 7.703, 23.131], [1.259, 9.225, 12.165], [2.134, 2.835, 17.214], [8.407, 0.703, 23.091], [8.483, 6.139, 19.059], [4.444, 2.452, 22.702], [7.207, 0.721, 19.441], [3.192, 5.949, 21.111], [9.715, 4.162, 19.346], [1.78, 4.2, 21.595], [3.198, 9.463, 21.112], [2.127, 4.098, 19.478], [5.924, 9.455, 21.321], [8.729, 2.273, 18.952], [9.92, 2.763, 17.191], [3.149, 4.204, 23.068], [9.701, 2.448, 22.712], [0.664, 5.95, 21.312], [7.37, 7.788, 19.541], [8.404, 7.703, 23.086], [7.034, 4.203, 21.611], [0.346, 4.199, 23.13], [7.237, 9.089, 14.232], [3.196, 2.45, 21.111], [7.002, 6.12, 17.601], [3.15, 7.704, 23.063], [9.804, 9.083, 17.054], [8.559, 9.493, 18.892], [7.155, 4.24, 19.426], [9.698, 5.949, 22.711], [2.21, 0.653, 19.497], [8.403, 4.202, 23.085], [8.453, 9.46, 21.13], [8.339, 7.633, 13.218], [0.35, 0.7, 23.132], [7.448, 9.972, 17.138], [7.038, 0.704, 21.615], [6.763, 4.577, 15.795], [5.923, 2.453, 21.322], [7.034, 7.704, 21.612], [1.936, 5.928, 17.643], [4.334, 4.976, 17.795], [4.186, 4.35, 14.923], [9.069, 4.254, 11.985], [5.576, 7.091, 15.497], [9.229, 8.229, 11.559], [7.289, 2.406, 17.15], [1.224, 7.745, 13.748], [9.987, 5.628, 15.271], [8.173, 6.704, 15.214], [6.15, 2.563, 14.179], [2.943, 4.679, 16.262], [3.006, 8.602, 14.389], [4.947, 10.2, 15.145], [0.881, 7.109, 15.596], [8.689, 9.802, 15.551], [7.771, 2.805, 15.186], [9.733, 0.64, 19.06], [2.237, 8.95, 17.262], [3.151, 10.116, 15.921], [6.057, 0.789, 17.773], [1.596, 0.648, 15.464], [9.191, 3.961, 14.31]]}, "run_times": ["melt and quench of 2 cells with the learned potential PET-MAD, 64 runs (166 atoms): 2,126 to 6,181 s each on 4 vCPUs (AMD EPYC, Intel Xeon).", "r²SCAN relaxation, 127 runs (166 atoms): 137 to 1,280 s each on 16 vCPUs (AMD EPYC, Intel Xeon).", "HSE06 single point, 4 runs (166 atoms): 487 to 764 s each on 16 vCPUs (AMD EPYC, Intel Xeon)."]}